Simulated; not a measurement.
{"step": "Hf(N(CH3)2)3N* → Hf(N(CH3)2)2N* + N(CH3)2*", "face": "HfN(100)", "about": "Part of a network of reactions for the thermal atomic layer deposition of HfN on itself. The slab was cut from the crystal at rev-vdW-DF2's lattice (a = 4.529 Å), and is 6.9 Å thick, with its lowest 50% of atoms held and Hf and N outermost. In rev-vdW-DF2 it had the lowest surface energy of 6 endings with the film's own formula, of 6 low-index faces that aren't polar, each in its smallest cell. In rev-vdW-DF2's tests of this slab with Cl, CO and an adatom, a finer k-mesh than the energies' moved an energy of adsorption by up to 0.02 eV (1.1%), a wider cell (where the site was the same) by 0.01 eV (0.6%), and more held layers by 0.07 eV (3.0%), where the percentages are of those energies' mean size. Its low work function can bring the program's warning of density in the vacuum, but 7.5 Å more vacuum moved the energies of NH₃, NH₂ and Br by at most 0.001 eV (0.1% of their binding). Vibrations are taken on a rigid slab, so by the reduced mass the stretch of a bond to one of its N, other than H's, can be a quarter or more too low.", "method": "Plane-wave PAW DFT in our DFT code. rev-vdW-DF2 made the structures and vibrations, from starts that learned potentials proposed, and r²SCAN+rVV10, optB88-vdW and RPBE are single points on those structures. optB88-vdW is close kin to rev-vdW-DF2, so their agreement shows little, and RPBE has no dispersion, so it binds large fragments too weakly. A star marks what is adsorbed. Each fragment is alone in its cell on a clean face, where a film that grows is crowded and rough. Energies are electronic, with no zero-point energy unless they say so. The slab is Hf60N60, with its lowest 60 atoms held, in a cell of 1.54 nm² by 27.5 Å, with a dipole correction. Its k-mesh is 2×2 shifted for structures and 3×3 shifted for energies, which are extrapolated from a Gaussian smearing of 0.2 eV. Each energy had a search for lower electronic states. rev-vdW-DF2's also tested for a magnet, and the other methods have spin only where it found one. Wavenumbers are with the slab held still, so by the reduced mass the stretch of a bond to one of its atoms is too low, by up to about half where that atom is much the lighter. Reactants and products are each at their lowest found, and apart, from runs that aren't among those timed here. Atoms count as bonded within 1.22 times the sum of their covalent radii plus 0.1 Å, and hollows of different stacking aren't told apart.", "search": "The learned potential PET-MAD began 18 scans and 40 guesses with the bonds half made, and refined the lowest, which it also tried at 24 other places. Another learned potential climbed from 32 copies of the lowest tops. DFT tried 3 of the lowest paths, and a lower one may exist. Moves between sites and conformers are taken to be faster than the step. One calculator jumped between all these structures, which is the likely cause of any warning on its trajectory's energy.", "known_errors": ["Against 15 barriers of small molecules on Ru, Rh, Ir and NiAl, derived from measurements (three are those of functionals that match molecular beams, one of them RPBE), the mean absolute error was 0.41 eV (46% of the mean size) in rev-vdW-DF2, 0.50 (55%) in r²SCAN+rVV10, 0.35 (39%) in optB88-vdW and 0.16 (18%) in RPBE. On average rev-vdW-DF2 put the 7 from the gas 0.56 eV (77%) too low, the 5 splittings on the surface 0.29 eV (31%) too low and the 3 recombinations 0.28 eV (22%) too high. In rev-vdW-DF2, 29 differences between them of over 0.2 eV (0.87 on average) were 58% off, and 86% had the right sign. So rev-vdW-DF2 missed our pass mark (0.2 eV and 25%, with differences under 50% off and 85% right in sign). RPBE met it. Trends between faces are barely tested. No measured case had a halogen, a precursor or a large ligand, or was on Mo or a silicide.", "In all 26 whole reactions that were checked against tabulated enthalpies (of metal halides, carbonyls and RuO₄), all four methods put the way from the gaseous precursor to the film too far uphill, by a mean 1.6 to 1.9 eV a molecule (47% to 57% of the mean size). Their spread doesn't show this error, and how it's shared among the steps is unknown.", "A random 162 steps were searched again on PET-MAD alone, about three times as hard and from another seed. In rev-vdW-DF2 its top was over 0.1 eV lower (about 14% of a typical barrier) in 24, and that much higher in 11. Only 10 of the lower ones were converged saddles that lead to the products, and those were at most 0.5 eV lower.", "As a test of the program alone, VASP made r²SCAN+rVV10 single points on the same structures for 1099 steps of smaller fragments without spin. Its barriers differed from our DFT code's by a mean 0.004 eV (0.6% of their mean size), and by at most 0.03."], "outcome": "The top is a saddle that was converged on DFT's forces, with a negative curvature along its mode. DFT relaxations from its two sides gave the structures before and after it. Those could stop at 0.05 eV/Å, so either may be a shelf and no true minimum.", "top_above_the_reactants_eV": {"rev-vdW-DF2": 1.13, "r²SCAN+rVV10": 1.19, "optB88-vdW": 1.12, "RPBE": 1.05, "range": "0.14 eV, 12% of their mean size (0.07 eV without RPBE)"}, "reaction_energy_eV": {"rev-vdW-DF2": 0.2, "r²SCAN+rVV10": 0.19, "optB88-vdW": 0.19, "RPBE": 0.35, "range": "0.16 eV, 69% of their mean size (0.01 eV without RPBE)", "signs": "agree"}, "rates": {"about": "By transition-state theory, at kT/h over the highest in free energy of the top and the two sides, with no tunnelling, diffusion or count of equivalent paths. Where two fragments meet, a constant is per site, and is to be multiplied by both coverages. The adsorbate's atoms vibrate harmonically on a rigid slab, with imaginary modes and those under 50 cm⁻¹ raised to that, which understates the entropy of what is loosely bound.", "°C": [200, 300, 400], "forward": {"rev-vdW-DF2_zero_point_change_to_the_top_eV": -0.03, "rev-vdW-DF2_prefactor_over_the_top_at_300_°C_per_s": "8.6e+12", "log10_rate_constant_per_s": {"rev-vdW-DF2": [1.2, 3.3, 4.8], "r²SCAN+rVV10": [0.5, 2.7, 4.2], "optB88-vdW": [1.2, 3.3, 4.8], "RPBE": [2.1, 4.0, 5.4], "range": [1.6, 1.3, 1.2], "range_without_RPBE": [0.7, 0.6, 0.6]}}, "backward": {"rev-vdW-DF2_zero_point_change_to_the_top_eV": 0.01, "rev-vdW-DF2_prefactor_over_the_top_at_300_°C_per_s": "3.1e+12", "log10_rate_constant_per_s": {"rev-vdW-DF2": [2.5, 4.3, 5.5], "r²SCAN+rVV10": [1.7, 3.6, 4.9], "optB88-vdW": [2.4, 4.2, 5.4], "RPBE": [5.0, 6.3, 7.2], "range": [3.3, 2.7, 2.3], "range_without_RPBE": [0.8, 0.7, 0.6]}}}, "in_rev-vdW-DF2": {"apart": {"Hf(N(CH3)2)3N*": "Hf to 4 Hf and 1 N; N to 1 Hf (×3)", "Hf(N(CH3)2)2N*": "Hf to 4 Hf and 1 N; N to 1 Hf (×3)", "N(CH3)2*": "N to 1 Hf"}, "along_the_path": {"before": {"eV_against_the_top_on_the_structures_mesh": -1.12, "parting_Hf1–N24_Å": 2.32, "bonded": "Hf to 4 Hf and 1 N; N to 1 Hf (×3)"}, "top": {"eV_against_the_top_on_the_structures_mesh": 0.0, "parting_Hf1–N24_Å": 3.48, "bonded": "Hf to 4 Hf and 1 N; N to 1 Hf (×3)"}, "after": {"eV_against_the_top_on_the_structures_mesh": -0.22, "parting_Hf1–N24_Å": 4.08, "bonded": "Hf to 4 Hf and 1 N; N to 1 Hf (×2); N to 2 Hf"}}, "at_the_top": {"bonds_to_the_slab_Å": {"Hf1–N(s)": [2.32], "Hf1–Hf(s)": [3.08, 3.22, 3.38, 3.43], "N15–Hf(s)": [2.31], "N24–Hf(s)": [2.24], "N29–Hf(s)": [1.98]}, "own_bonds_Å": {"Hf1–N6": 2.08, "C2–N6": 1.45, "N6–C7": 1.45, "Hf1–N15": 2.21, "C11–N15": 1.47, "N15–C16": 1.47, "C20–N24": 1.47, "N24–C25": 1.46, "Hf1–N29": 1.91}, "bader_charge_e": -1.42, "bader_charges_e": {"Hf1": 1.97, "C2": 0.34, "N6": -1.18, "C7": 0.34, "C11": 0.3, "N15": -1.2, "C16": 0.3, "C20": 0.31, "N24": -1.17, "C25": 0.33, "N29": -1.43}, "work_function_eV": {"clean": 2.87, "with_it": 3.23}, "d_band_centre_of_the_bonded_atoms_when_clean_eV": 1.44, "largest_move_of_a_slab_atom_Å": 0.39, "wavenumbers_cm-1": "149i 50 51 65 88 94 104 111 119 133 141 158 174 184 211 217 222 243 246 266 269 271 273 282 294 296 319 435 474 483 503 603 713 903 906 948 1014 1024 1045 1059 1062 1068 1098 1100 1105 1111 1119 1139 1184 1203 1229 1364 1364 1381 1387 1390 1395 1406 1409 1413 1416 1426 1430 1432 1436 1442 1446 1448 1461 2773 2780 2815 2827 2834 2835 2850 2860 2889 2906 2909 2910 2921 2940 2961 2984 3006 3032", "structure_Å": "Hf1 0.00 0.00 2.36; C2 0.83 -0.09 5.40; H3 1.47 0.71 5.01; H4 1.48 -0.86 5.87; H5 0.21 0.33 6.22; N6 0.00 -0.64 4.34; C7 -0.88 -1.67 4.86; H8 -1.49 -2.12 4.05; H9 -1.57 -1.28 5.63; H10 -0.32 -2.51 5.34; C11 -1.87 2.47 2.85; H12 -2.80 3.02 2.60; H13 -0.99 3.01 2.50; H14 -1.82 2.42 3.96; N15 -1.90 1.12 2.27; C16 -3.02 0.38 2.88; H17 -3.02 -0.67 2.56; H18 -2.97 0.41 3.99; H19 -4.00 0.84 2.59; C20 1.54 -3.32 2.87; H21 2.05 -4.25 3.18; H22 0.61 -3.58 2.35; H23 1.25 -2.78 3.80; N24 2.40 -2.50 2.02; C25 3.54 -2.08 2.84; H26 4.07 -2.94 3.29; H27 4.27 -1.51 2.25; H28 3.22 -1.42 3.67; N29 1.19 1.48 2.21; Hf(s) -1.87 1.06 -0.04; Hf(s) 1.32 1.81 0.25; Hf(s) -1.10 -2.14 -0.08; Hf(s) 2.07 -1.41 0.09; N(s) 0.10 -0.14 0.05"}}, "notes": ["Whatever has over nine atoms other than H is in a wider cell than the rest. Each energy is taken against its own cell's clean slab."], "run_times": ["a search for a fragment's poses with the learned potential PET-MAD (149 atoms): 860 s on 16 vCPUs (Intel Xeon).", "a search for a step's saddles with the learned potential PET-MAD (149 atoms): 3,499 s on 16 vCPUs (Intel Xeon).", "rev-vdW-DF2 search for a saddle and its ends in our DFT code, with the learned potential PET-MAD choosing the steps (149 atoms): 4,685 s on 16 vCPUs (Intel Xeon).", "rev-vdW-DF2 relaxation of a slab in our DFT code (120 atoms): 125 s on 16 vCPUs (AMD EPYC).", "a run of our DFT code that needed more memory, 2 runs (120 to 149 atoms): 345 to 395 s each on 16 vCPUs (AMD EPYC).", "rev-vdW-DF2 single point on a slab in our DFT code, with a search for lower electronic states, 2 runs (120 to 149 atoms): 1,088 to 1,102 s each on 32 vCPUs (AMD EPYC, Intel Xeon).", "r²SCAN+rVV10 single point on a slab in our DFT code, with a search for lower electronic states, 2 runs (120 to 149 atoms): 847 to 994 s each on 16 vCPUs (AMD EPYC, Intel Xeon).", "optB88-vdW single point on a slab in our DFT code, with a search for lower electronic states, 2 runs (120 to 149 atoms): 260 to 323 s each on 16 vCPUs (Intel Xeon).", "RPBE single point on a slab in our DFT code, with a search for lower electronic states, 2 runs (120 to 149 atoms): 222 to 226 s each on 16 vCPUs (AMD EPYC, Intel Xeon).", "rev-vdW-DF2 single point on a slab in our DFT code, with a search for lower electronic states (120 atoms): 122 s on 16 vCPUs (AMD EPYC).", "searches for saddles and their ends with a learned potential, and not DFT (149 atoms): 20 s on one shared H100.", "rev-vdW-DF2 force constants of an adsorbate by finite differences in our DFT code, 5 runs (149 atoms): 1,447 to 1,886 s each on 16 vCPUs (AMD EPYC, Intel Xeon)."]}